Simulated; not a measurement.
{"material": "amorphous SiO₂/largely crystalline HfO₂ with an oxide layer of In, at 3.6×10¹⁴ cations/cm²", "family": "thinner and thicker dipole layers between amorphous silica and largely crystalline hafnia", "design": {"dopant": "In", "codopant": null, "share": 50, "cations": 4}, "added_cations_1e14_per_cm2": {"In": 3.63}, "method": "Learned potentials made this structure. NEP89 quenched the two films, and PET-MAD relaxed them, and then, with every mass set to 25 u, melted the middle of the stack at 5000 K, held it at 3200 K for 4.5 ps, cooled it to 1400 K in 9 ps and then to 100 K, and relaxed it. r²SCAN at 500 eV (PAW, Γ point, dipole correction) then relaxed it for up to 12 steps, towards 0.12 eV/Å. Atoms tagged 0 stayed where the potentials put them, and those tagged 2 moved as one body. The undoped stacks' and crystalline oxides' values were calculated beforehand in the DFT code, with the same PAW files. A threshold shift is the vacuum step of a blank, which is the same stack with a layer of HfO₂, less this stack's. The blank's layer has as many cations as this one. What HSE06 adds to the blank is taken from a blank with eight. No cell was tested for whether bonds still join the silica to the hafnia.", "check_against_measurements": "At this dose the method failed its check. With La, Al and Y, mean shifts from the blank were 0.165 V off, where predicting no shift gives 0.166, though the three came out in the measured order. From the stack with no layer, which wasn't the check's zero, they were 0.05 V off. The measured values were interpolated or scaled from other doses, and the other elements and quantities are unchecked at this one. No measured shift was compared for In.", "limits": "There is no silicon channel, gate metal or fixed charge, and the layer was put at the interface by hand. The potentials have no explicit long-range electrostatics. PET-MAD's energies favour large dipoles more than r²SCAN's do, so it probably exaggerates differences between layers. The slab's free faces can set its gap. The melt's height is fixed by an assumed volume for each oxide, which the added thickness mostly repeats.", "note": "This is one small glass. Its step scatters from glass to glass by 0.6 to 1.2 V, depending on the layer, so only the mean of many is a prediction. A state's shares are as the DFT code divides it among the atoms, and another division would give other shares.", "zero_of_the_shifts": "The blank only adds HfO₂ to HfO₂, which should shift nothing, yet its vacuum step lies 0.21 ± 0.05 V from that of the stack with no layer, for an unknown cause. So the zero of these shifts is unsure by about that much, and those from the blank were mostly more negative than the measured ones. This layer's mean shift is negative from the blank and positive from the stack with no layer, so the calculation doesn't show which way it moves a threshold.", "threshold_shift_of_all_cells_V": {"mean": -0.152, "standard_error": 0.062, "cells": 127, "mean_from_the_stack_with_no_layer": 0.06}, "r2SCAN": {"vacuum_step_hafnia_less_silica_eV": -1.53, "slab_gap_eV": 3.598, "highest_filled_state_shares": {"Si": 0.0, "O": 0.95, "Hf": 0.04, "In": 0.01}, "lowest_empty_state_shares": {"Si": 0.03, "O": 0.55, "Hf": 0.09, "In": 0.33}, "threshold_shift_V": 0.463, "largest_force_left_eV_per_angstrom": 0.107, "dopants": {"In": {"effective_coordination_number": 4.67, "oxygen_bond_angstrom": 2.132, "share_of_its_oxygens_on_Si": 0.32, "share_of_its_oxygens_on_Hf": 0.84}}, "Si_O_Si_bridges": 44, "oxygens_on_one_Si": 8, "O_O_bonds": 0}, "structure_from_the_learned_potentials": {"cell_angstrom": [10.5, 10.5, 28.0], "elements": "Si Si Si O O Si O Si O O O O O Si O Si O Si O O O Si O O Si O O O O O Si Si Si O Si Si O Si O O O O Si O Si O O O O O Si Si O O O Si Si O O O Si O O Si O O O O O O O O Hf O O O Hf O O O O O O O O O O O Hf Hf O O O O Hf O Hf Hf Hf Hf Hf O O O O Hf O Hf O Hf Hf O O O O Hf O O Hf O Hf Hf Hf O O Hf Hf O Hf Hf O O O O Hf O O O O O O O O O O In O O In O O O In In", "tags": "1000001001111010101000100000111111001100000110100011111111101111011010001222122122122221111112211121212112121222112111222112211122122121112212211111111111", "positions_angstrom": [[4.227, 5.035, 11.571], [4.351, 6.326, 8.908], [2.448, 8.462, 8.06], [2.838, 4.144, 6.219], [7.627, 9.33, 5.362], [5.653, 1.527, 7.809], [5.166, 0.776, 9.113], [7.677, 0.293, 6.056], [6.146, 0.677, 6.49], [8.085, 6.512, 16.433], [7.568, 4.291, 13.645], [3.922, 6.148, 10.441], [3.532, 5.659, 12.88], [7.079, 5.138, 6.162], [7.0, 8.661, 11.29], [1.261, 4.443, 6.469], [1.473, 3.274, 10.298], [0.442, 7.311, 6.41], [4.486, 9.457, 10.781], [1.574, 8.473, 6.676], [0.241, 3.421, 5.668], [9.214, 2.897, 5.984], [7.578, 2.871, 11.45], [8.537, 1.519, 5.325], [8.112, 7.9, 5.992], [5.745, 7.101, 8.75], [7.882, 7.853, 7.613], [10.353, 6.924, 7.861], [9.568, 3.829, 10.142], [8.396, 6.986, 12.734], [0.172, 7.327, 9.464], [8.221, 7.556, 11.246], [6.606, 3.659, 12.461], [0.6, 5.906, 10.149], [7.291, 6.694, 8.602], [4.309, 4.074, 6.898], [4.832, 8.071, 12.828], [5.589, 9.174, 11.931], [3.362, 9.729, 8.407], [4.557, 2.524, 7.21], [8.149, 4.062, 5.6], [8.451, 0.153, 7.474], [8.473, 1.536, 8.342], [9.606, 8.068, 10.478], [3.913, 0.009, 9.723], [7.405, 5.312, 7.754], [1.42, 8.352, 9.328], [3.285, 7.091, 7.974], [7.002, 2.208, 8.412], [9.685, 7.836, 5.557], [4.126, 6.93, 13.731], [9.058, 2.502, 10.927], [7.837, 6.446, 10.086], [3.774, 3.53, 11.241], [9.891, 2.014, 12.254], [0.647, 1.41, 13.222], [5.949, 1.223, 13.872], [9.02, 1.296, 9.845], [1.962, 2.175, 12.637], [4.376, 4.826, 8.332], [2.557, 2.482, 11.163], [5.838, 4.91, 11.789], [5.551, 2.614, 13.09], [0.515, 4.37, 9.63], [0.984, 4.418, 8.089], [2.927, 1.088, 10.419], [4.872, 1.003, 15.059], [9.368, 2.627, 7.582], [0.085, 2.918, 17.195], [7.318, 6.586, 5.427], [1.026, 5.926, 5.832], [5.529, 4.662, 5.972], [1.485, 9.998, 18.487], [3.889, 6.404, 20.852], [6.376, 1.158, 22.611], [3.889, 9.904, 20.854], [6.486, 2.928, 18.515], [6.418, 6.405, 20.654], [1.171, 6.4, 20.676], [5.263, 1.098, 18.902], [6.375, 4.656, 22.609], [3.576, 1.151, 22.672], [8.236, 9.829, 16.937], [8.816, 8.152, 22.675], [1.13, 4.651, 22.632], [6.376, 8.161, 22.604], [9.145, 2.898, 20.86], [0.167, 1.075, 19.067], [6.835, 9.854, 18.52], [4.047, 8.145, 17.458], [5.343, 8.149, 19.061], [0.147, 6.211, 17.139], [0.023, 4.676, 19.068], [6.418, 9.912, 20.65], [2.427, 6.402, 22.255], [7.742, 1.27, 18.592], [1.485, 6.434, 18.632], [8.848, 2.934, 14.584], [10.263, 1.149, 21.155], [9.383, 4.595, 17.21], [7.668, 9.903, 22.239], [2.651, 8.29, 18.913], [1.172, 9.903, 20.674], [5.333, 4.635, 19.066], [2.542, 6.81, 16.902], [2.427, 2.9, 22.255], [5.07, 2.91, 17.035], [10.26, 4.649, 21.157], [7.86, 8.001, 18.608], [7.668, 6.402, 22.242], [2.427, 9.902, 22.256], [9.145, 9.9, 20.858], [0.089, 8.209, 18.837], [2.888, 9.746, 16.646], [6.42, 2.901, 20.652], [1.401, 2.939, 18.64], [2.581, 1.349, 18.088], [5.414, 9.718, 17.086], [7.668, 2.899, 22.241], [3.576, 8.152, 22.671], [5.007, 4.654, 21.136], [4.323, 0.944, 16.969], [6.635, 6.358, 18.539], [1.173, 2.896, 20.673], [3.891, 2.903, 20.856], [9.401, 8.18, 17.076], [1.234, 6.037, 15.349], [0.053, 7.866, 15.312], [5.006, 8.156, 21.133], [5.008, 1.154, 21.135], [2.721, 7.481, 14.428], [1.132, 8.153, 22.632], [8.814, 4.649, 22.673], [0.048, 1.889, 14.652], [10.261, 8.152, 21.157], [7.775, 4.627, 18.456], [2.539, 4.61, 18.493], [0.287, 10.0, 16.862], [1.132, 1.153, 22.632], [8.818, 1.148, 22.674], [9.948, 4.747, 15.139], [9.146, 6.401, 20.863], [3.574, 4.653, 22.67], [5.172, 6.442, 17.182], [2.477, 4.565, 15.552], [1.487, 9.329, 15.013], [8.182, 2.983, 16.451], [5.861, 10.492, 12.811], [3.99, 4.736, 16.913], [7.506, 1.47, 14.288], [5.352, 6.384, 14.64], [0.997, 10.349, 13.339], [9.366, 1.131, 17.255], [7.426, 6.307, 14.412]]}, "structure_after_r2SCAN": {"cell_angstrom": [10.5, 10.5, 28.0], "elements": "Si Si Si O O Si O Si O O O O O Si O Si O Si O O O Si O O Si O O O O O Si Si Si O Si Si O Si O O O O Si O Si O O O O O Si Si O O O Si Si O O O Si O O Si O O O O O O O O Hf O O O Hf O O O O O O O O O O O Hf Hf O O O O Hf O Hf Hf Hf Hf Hf O O O O Hf O Hf O Hf Hf O O O O Hf O O Hf O Hf Hf Hf O O Hf Hf O Hf Hf O O O O Hf O O O O O O O O O O In O O In O O O In In", "tags": "1000001001111010101000100000111111001100000110100011111111101111011010001222122122122221111112211121212112121222112111222112211122122121112212211111111111", "positions_angstrom": [[4.511, 4.952, 11.531], [4.351, 6.326, 8.908], [2.448, 8.462, 8.06], [2.838, 4.144, 6.219], [7.627, 9.33, 5.362], [5.653, 1.527, 7.809], [5.185, 0.765, 9.109], [7.677, 0.293, 6.056], [6.146, 0.677, 6.49], [8.65, 6.364, 16.364], [7.877, 4.3, 13.659], [4.031, 6.074, 10.463], [3.951, 5.576, 12.902], [7.079, 5.138, 6.162], [7.135, 8.75, 11.099], [1.261, 4.443, 6.469], [1.75, 3.438, 10.328], [0.442, 7.311, 6.41], [4.532, 9.451, 10.765], [1.574, 8.473, 6.676], [0.241, 3.421, 5.668], [9.214, 2.897, 5.984], [7.826, 2.769, 11.561], [8.537, 1.519, 5.325], [8.112, 7.9, 5.992], [5.745, 7.101, 8.75], [7.882, 7.853, 7.613], [10.353, 6.924, 7.861], [9.777, 3.711, 10.213], [8.478, 7.092, 12.678], [0.208, 7.323, 9.444], [8.3, 7.604, 11.176], [6.88, 3.674, 12.494], [0.638, 5.919, 10.154], [7.291, 6.694, 8.602], [4.309, 4.074, 6.898], [5.17, 8.079, 12.744], [5.759, 9.24, 11.802], [3.362, 9.729, 8.407], [4.557, 2.524, 7.21], [8.149, 4.062, 5.6], [8.451, 0.153, 7.474], [8.473, 1.536, 8.342], [9.678, 8.102, 10.433], [3.933, -0.001, 9.714], [7.405, 5.312, 7.754], [1.455, 8.345, 9.335], [3.285, 7.091, 7.974], [7.002, 2.208, 8.412], [9.685, 7.836, 5.557], [4.532, 6.916, 13.645], [9.256, 2.369, 10.947], [7.898, 6.457, 10.062], [4.053, 3.436, 11.256], [10.148, 1.806, 12.207], [0.928, 1.249, 13.18], [6.207, 1.222, 13.771], [9.074, 1.234, 9.815], [2.139, 2.211, 12.648], [4.376, 4.826, 8.332], [2.738, 2.509, 11.17], [6.135, 4.861, 11.689], [5.79, 2.705, 13.19], [0.645, 4.377, 9.655], [0.984, 4.418, 8.089], [2.958, 1.091, 10.406], [5.168, 0.828, 14.934], [9.368, 2.627, 7.582], [0.783, 2.666, 17.07], [7.318, 6.586, 5.427], [1.026, 5.926, 5.832], [5.529, 4.662, 5.972], [2.24, 9.713, 18.364], [4.736, 6.162, 20.716], [7.223, 0.916, 22.475], [4.736, 9.662, 20.717], [7.27, 2.716, 18.34], [7.266, 6.163, 20.518], [2.019, 6.158, 20.539], [6.067, 0.873, 18.772], [7.222, 4.414, 22.472], [4.424, 0.909, 22.535], [8.944, 9.601, 16.777], [9.663, 7.91, 22.538], [1.978, 4.409, 22.495], [7.223, 7.919, 22.468], [9.993, 2.656, 20.723], [0.949, 0.825, 18.927], [7.577, 9.64, 18.372], [4.786, 7.894, 17.298], [6.125, 7.918, 18.894], [0.813, 5.99, 17.025], [0.834, 4.427, 18.928], [7.265, 9.669, 20.514], [3.275, 6.16, 22.118], [8.529, 1.037, 18.431], [2.248, 6.183, 18.471], [9.161, 2.838, 14.51], [11.11, 0.907, 21.018], [10.121, 4.336, 17.12], [8.516, 9.661, 22.103], [3.444, 8.009, 18.794], [2.02, 9.661, 20.537], [6.15, 4.383, 18.941], [3.216, 6.608, 16.724], [3.275, 2.658, 22.118], [5.783, 2.675, 16.894], [11.108, 4.407, 21.021], [8.633, 7.8, 18.525], [8.516, 6.16, 22.105], [3.275, 9.66, 22.119], [9.992, 9.658, 20.721], [0.882, 7.982, 18.697], [3.57, 9.493, 16.57], [7.268, 2.659, 20.515], [2.149, 2.696, 18.505], [3.333, 1.109, 18.009], [6.136, 9.501, 16.931], [8.516, 2.657, 22.104], [4.423, 7.91, 22.534], [5.854, 4.412, 20.999], [5.007, 0.708, 16.897], [7.386, 6.134, 18.396], [2.02, 2.654, 20.536], [4.738, 2.661, 20.719], [10.083, 7.946, 16.982], [1.807, 5.847, 15.196], [0.6, 7.649, 15.172], [5.853, 7.914, 20.997], [5.856, 0.912, 20.998], [3.111, 7.416, 14.295], [1.979, 7.911, 22.495], [9.662, 4.407, 22.536], [0.246, 1.597, 14.624], [11.109, 7.91, 21.02], [8.576, 4.439, 18.391], [3.305, 4.351, 18.286], [1.001, 9.755, 16.743], [1.98, 0.911, 22.495], [9.666, 0.906, 22.537], [10.492, 4.516, 15.03], [9.993, 6.159, 20.726], [4.422, 4.411, 22.533], [5.852, 6.137, 17.101], [3.056, 4.381, 15.392], [2.025, 9.176, 14.897], [8.73, 2.838, 16.42], [6.069, 10.606, 12.594], [4.671, 4.476, 16.651], [7.756, 1.437, 14.218], [5.73, 6.482, 14.633], [1.457, 10.242, 13.256], [10.12, 0.884, 17.062], [7.808, 6.32, 14.431]]}, "run_times": ["melt and quench of 2 cells with the learned potential PET-MAD, 64 runs (154 atoms): 1,990 to 5,156 s each on 4 vCPUs (AMD EPYC, Intel Xeon).", "r²SCAN relaxation, 127 runs (154 atoms): 94 to 569 s each on 16 vCPUs (AMD EPYC, Intel Xeon).", "HSE06 single point, 4 runs (154 atoms): 332 to 412 s each on 16 vCPUs (AMD EPYC)."]}